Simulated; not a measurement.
{"formula": "Pt2InGe2", "space_group": "C2/m", "property": "optical response and colour of a metal", "method": {"name": "r²SCAN", "program": "dft", "known_error": "In our tests on 21 metals, its reflectance near 633 nm missed the measured one by 4 percentage points in the median, but by 19 to 28 in copper, TiN and AuAl₂, and in an earlier test by 38 in VN."}, "notes": ["The spectrum is that of independent particles, without local fields or spin–orbit coupling. The free electrons' damping isn't calculated, but taken as 0.1 eV. The transitions between bands are smeared by 0.1 eV, and their lifetimes, which would smooth peaks and dips, are left out.", "A reflectance is a flat surface's at normal incidence, and the colour is that of its mirror reflection in daylight. They and ε are means over polarisations. The film is free-standing and has that mean ε, and the sunlight is AM1.5G. The sphere is far smaller than the wavelength, and a value for a range is a mean over photon energy.", "The lowest plasmon is taken as the first energy at which ε₁ rises through zero with an ε₂ under 2, or under 5 if that zero is sharp. The strongest peak of energy loss can lie far higher. Over 8 eV ε₁ often grazes zero, so the plasmon can be many eV wide, and another zero could have counted. Its energy hasn't been tested against measurement."], "structure": {"cell": {"a": 5.834, "b": 7.023, "c": 4.887, "beta": 112.14}, "sites": [["Pt", "4g", 0, 0.2018, 0], ["In", "2c", 0, 0, 0.5], ["Ge", "4i", 0.399, 0, 0.2219]], "relaxed_in": "r²SCAN", "starting_structure": "a calculated one from the Alexandria database"}, "values": {"unscreened_plasma_energy_of_free_electrons_eV": 4.89, "least_unscreened_plasma_energy_over_polarisations_eV": 4.51, "polarisation_of_plasmon_and_onset": "in the direction in which the crystal conducts best", "lowest_plasmon_eV": 16.72, "interband_onset_eV": null, "reflectance_percent": {"450 nm": 53, "550 nm": 57, "633 nm": 53, "650 nm": 53}, "permittivity_at_633_nm": {"ε1": 7.1, "ε2": 25}, "interband_ε2": {"0.5 eV": 20, "0.75 eV": 21, "1 eV": 24, "1.25 eV": 20, "1.5 eV": 21, "2 eV": 25, "3 eV": 16, "5 eV": 8.6}, "colour_CIELAB": {"L*": 79, "a*": -2, "b*": 3, "C*": 4}, "sunlight_absorbed_by_an_opaque_piece_percent": 44, "daylight_through_a_10_nm_film_percent": 18, "width_of_hyperbolic_range_eV": 0.0, "absorption_of_a_small_sphere_in_water_um2_per_um3": {"400 to 700 nm": 12, "700 to 1350 nm": 5.4}, "mean_interband_ε2_from_800_to_2500_nm": 21}, "ground_state": {"method": "r²SCAN", "program": "dft", "energy_above_hull_meV_per_atom": 109, "magnetic_order": "none"}, "notes_on_the_results": {"notes": ["The free electrons' plasma energy is 4.89 eV (5.2 along b, 4.9 at 23° from c and 4.5 at 45° from a). The plasmon is given for light polarised in the direction in which the crystal conducts best. That polarisation's ε₁ first rises through zero at 1.30 eV, but with an ε₂ of 14 that is too damped to count as a plasmon. The lowest zero that is sharp, or has little loss, is the plasmon at 16.72 eV.", "Up to 8 eV, the mean ε₂ of the transitions between bands has local peaks of 24 at 1.0 eV and 26 at 2.1 eV. For light polarised in the direction in which the crystal conducts best, the ε₂ of the transitions between bands is already over 1 at 0.3 eV, the lowest energy that is looked at, so no onset is given. A clear window, in which it stays under 1 just above the plasmon, is looked for only where the plasmon lies under 5 eV.", "At 633 nm, by axis, ε is 1.7 + 30i nearly perpendicular to the ab plane, 7.1 + 17i along b and 12 + 27i at 4° from a. Depending on the polarisation, the reflectance runs from 46 to 59%, a contrast of 13 points.", "The absorption of a small sphere of it in water has no strong, clear peak between 0.5 and 5 eV, but rises to 59 μm² per μm³ by 5 eV. The sphere's plasmon needs ε₁ near −3.5 and a small ε₂.", "From 2.02 eV to 3.85 eV, ε₁ is negative for one polarisation and positive for another, and that is the widest of several such stretches. But to count as hyperbolic it has to be larger in size than ε₂ in both, and no such range is 0.05 eV wide. Within that stretch it comes nearest at 2.64 eV, where ε is −4.5 + 17i at 42° from a and 6.4 + 17i along b."]}, "run_times": {"this_property": ["r²SCAN single point with independent-particle optics (5 atoms, 700 k-points, 78 bands, k·p interpolation between the k-points): 97 s on 4 vCPUs (Intel Xeon)."]}}